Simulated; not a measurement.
{"formula": "BiSb3Te6", "space_group": "R-3m", "property": "self-trapping of a carrier as a small polaron", "of": {"carrier": "electron"}, "method": {"name": "r²SCAN+rVV10 supercell at one k-point, searched from several distortions in PBEsol, with the carrier's self-interaction avoided by taking its energy from an orbital of the distorted, neutral cell and its forces from a run with a twentieth of it", "program": "VASP 6.6.1, with our DFT code for the permittivities", "known_error": "In 34 cases in oxides and halides, of which only three were free holes, it agreed with measurement on whether a carrier traps itself."}, "notes": ["A starting distortion around a single atom was calculated for Sb, and for no other element.", "Only a few of the crystal's bonds and sites were distorted, so a trap elsewhere isn't ruled out.", "The values leave out spin–orbit coupling.", "The remaining notes are on the crystal's structure and ground state.", "The ground state's band edges weren't searched for again with spin–orbit coupling, so its gap with that may be too wide. The ground state's two gaps alone don't show whether spin–orbit coupling has inverted the bands.", "Without spin–orbit coupling, the gap in r²SCAN+rVV10 of a compound of Pb, Bi or Po can be far wider than the real one, as it is in PbTe and Bi₂Te₃.", "With spin–orbit coupling a gap in r²SCAN+rVV10 is usually too narrow, unless the bands are inverted, so it needn't be nearer the real one than the gap without."], "values": {"trapping_energy_eV": 0.0}, "structure": {"cell": {"a": 8.628, "c": 31.106}, "sites": [["Bi", "6c", 0, 0, 0.3984], ["Sb", "18h", 0.1659, 0.8341, 0.9363], ["Te", "3a", 0, 0, 0], ["Te", "6c", 0, 0, 0.2162], ["Te", "9e", 0.5, 0, 0], ["Te", "18h", 0.1621, 0.8379, 0.1192]], "relaxed_in": "r²SCAN+rVV10", "starting_structure": "an ordered model of a disordered alloy, made by putting other elements into a structure from the Materials Project or the Crystallography Open Database and relaxing it with the learned potential PET-OMat"}, "ground_state": {"method": "r²SCAN+rVV10", "program": "our DFT code", "energy_above_hull_meV_per_atom": 0, "magnetic_order": "none"}, "notes_on_the_results": {"notes": ["The supercell has 60 atoms, and its images lie 11.5 Å apart. In that cell, at one mean-value k-point, away from Γ, VASP relaxed three starting distortions with PBEsol, in which none bound the electron, and then the likeliest of them with r²SCAN+rVV10. In r²SCAN+rVV10, at that k-point, the undistorted cell's lowest empty orbital is 53% on Sb and 46% on Te, counting only what lies within spheres about the atoms, which would miss much of it if it is s-like.", "No self-trapped electron was found. From the likeliest starting structure it spread too far to count as localised in both functionals, even when the forces that it exerts on the atoms were artificially increased. So the trapping energy is given as 0. A large polaron, wider than the cell, isn't ruled out."]}, "run_times": {"this_property": ["Our DFT code, r²SCAN single point (20 atoms, 16 k-points): 11 s on 4 vCPUs (AMD EPYC).", "Our DFT code, r²SCAN single point (20 atoms, 108 k-points): 8 s on 16 vCPUs (AMD EPYC).", "Our DFT code, r²SCAN single point with band energies, 3 runs (20 atoms, 49 k-points): from 10 s (bands at 14 k-points) to 16 s (bands at 39 k-points) on 16 vCPUs (AMD EPYC), summing to 37 s.", "Our DFT code, r²SCAN DFPT permittivity and Born charges with their ground state (20 atoms, 16 k-points): 5.5 min on 16 vCPUs (AMD EPYC).", "Our DFT code, r²SCAN DFPT Γ-point phonons with their ground state (20 atoms, 16 k-points): 32 min on 16 vCPUs (AMD EPYC)."]}}